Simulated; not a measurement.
{"material": "C2/c Y₂SiO₅(20-1) on Im-3m Nb(110)", "what": "A dielectric film's permittivity, and the inverse capacitance of its ideal interface, calculated in r²SCAN+rVV10", "check_against_measurements": "The interface capacitance from this method failed its check against measurements, so it is only an ideal, abrupt interface's and shouldn't be taken for a real device's. On six measured capacitors it did worse than guessing, being about 60 m²/F too low for two of amorphous Al₂O₃, for which sapphire stood in, and from 7 too low to 9 too high for the others. The permittivities were far better than guessing, but also missed the bars that were set beforehand: the static one through a few crystals with soft modes, and the electronic one narrowly.", "cell": {"method": "Both lattices are from r²SCAN+rVV10 in VASP, and the electrode is strained to fit the film. This is the pair's smallest fit, whose faces needn't be those that would grow. The learned potential PET-MAD, with D3's dispersion, relaxed 32 placings and chose the endings and how the two lie. r²SCAN+rVV10 in our DFT code then relaxed the stack to 0.01 eV/Å, within any symmetry that it nearly had, and with the electrode's last 3 Å held where that potential left it. The DFT runs have no spin. It wasn't searched for unstable modes, and nothing tests whether the two would react.", "film": {"bulk_lattice_lengths_A": [14.412, 6.704, 10.377], "atoms": 96, "thickness_between_outer_atoms_A": 21.0, "plane_at_the_interface_before_relaxing": "1 O"}, "electrode": {"bulk_lattice_lengths_A": [3.294, 3.294, 3.294], "atoms": 40, "thickness_between_outer_atoms_A": 9.7, "plane_at_the_interface_before_relaxing": "8 Nb", "strain_in_the_plane": "+1.8% and −4.1%"}, "shortest_distance_across": "2.05 Å, from the electrode's Nb to the film's O"}, "definitions": "The permittivity is along the film's normal. For a film of thickness t, 1/C per area is t/(ε ε₀) plus this one interface's inverse capacitance, and a capacitor's other interface adds its own. t counts from where the film would begin if all its atoms had the density of its middle, and each Å by which that plane is moved into the film adds 11.29/ε m²/F. A negative value only means that the film acts thinner than t. The added oxide thickness is the same quantity in Å of SiO₂. The electrode's imperfect screening is included. A small part of that, the Fermi level's rise within its bands, was worked out from its levels outside the program. Here t counts from 1.32 Å above the electrode's highest atom. Our DFT code's own output counts t from the input's dielectric_boundary, midway between the two sides, and lacks that small part, so it prints another value.", "with_relaxed_ions": {"method": "r²SCAN+rVV10, on 4×3 k-points with 0.15 eV of Gaussian smearing. A charged sheet over the film draws in 3×10¹² electrons per cm², and the values come from a straight line through the potential's change in the film. The ions relax in its field, at 0 K, with the film free along its normal and in shear but clamped in its plane. Constant forces cancel those that the first relaxation left.", "program": "Our DFT code (PAW, 500 eV)", "known_error": "The permittivity was a median of 4% from measurements at room temperature, on 39 crystals, but four of the five measured above 30 came out 18 to 110% too high. The inverse capacitance failed its check, and in trials on about 40 stacks a thicker film, a tighter relaxation or an electrode's finer k-mesh moved it by up to 0.8 m²/F, but for one that then fell into another structure.", "warnings": ["Some of these results are doubtful; see the notes after them."], "errors_from_the_lines_bend_and_any_leak_alone": {"permittivity": 0.5, "inverse_capacitance_m2_per_F": 0.5}, "static_permittivity": 11.0, "inverse_interface_capacitance_m2_per_F": -0.6, "added_oxide_thickness_A": -0.2, "notes_on_the_results": {"warnings": ["The gate stack's results may be inaccurate because the permittivity varies by 4.1% near the middle of the film. Use a thicker film of one material."]}}, "with_frozen_ions": {"method": "r²SCAN+rVV10, on 4×3 k-points with 0.15 eV of Gaussian smearing. A charged sheet over the film draws in 3×10¹² electrons per cm², and the values come from a straight line through the potential's change in the film. The ions are frozen.", "program": "Our DFT code (PAW, 500 eV)", "known_error": "The permittivity was 5% too high on average, against 36 measured crystals. This inverse capacitance wasn't compared with measurements. A k-mesh twice as fine moved it by up to 0.3 m²/F on ten electrodes. VASP repeated it within 0.5 on five of the six stacks that had a value in both codes.", "errors_from_the_lines_bend_and_any_leak_alone": {"permittivity": 0.02, "inverse_capacitance_m2_per_F": 0.2}, "electronic_permittivity": 3.35, "inverse_interface_capacitance_m2_per_F": -1.2, "added_oxide_thickness_A": -0.4}, "bulk_crystal": {"method": "The dielectric response of the film's bulk crystal in r²SCAN+rVV10, along the film's normal, at 0 K and in a fixed cell", "program": "our DFT code", "known_error": "Against measurements, the electronic value was 5% too high on average (41 crystals). The static one was a median of 5% off (43), but up to 60% too high where a mode is soft, and over three times too high in rutile.", "warnings": ["Some of these results are doubtful; see the notes after them."], "pressure_at_this_lattice_GPa": -0.3, "static_permittivity": 10.8, "electronic_permittivity": 3.33, "notes_on_the_results": {"warnings": ["The static dielectric tensor may be off by 0.1% because a polar mode is soft. Rerun with .accuracy('high') and without any SCF tolerance, then compare the two tensors."]}}, "structure": {"about": "As relaxed above. The first 96 atoms are the film's.", "cell_in_the_plane_A": [[6.704, 0.0], [-3.352, 8.938]], "symbols": "O O Y O Si Y O O O O Y Si O Y O O O O Y O Si Y O O O O Y Si O Y O O O O Y O Si Y O O O O Y Si O Y O O O O Y O Si Y O O O O Y Si O Y O O O O Y O Si Y O O O O Y Si O Y O O O O Y O Si Y O O O O Y Si O Y O O Nb Nb Nb Nb Nb Nb Nb Nb Nb Nb Nb Nb Nb Nb Nb Nb Nb Nb Nb Nb Nb Nb Nb Nb Nb Nb Nb Nb Nb Nb Nb Nb Nb Nb Nb Nb Nb Nb Nb Nb", "positions_A": "3.24 0.89 37.87; 0.42 5.79 37.34; -1.66 5.23 36.91; -1.70 7.49 36.93; 2.87 1.94 36.73; 0.44 7.96 36.75; 2.59 8.70 36.46; 3.70 3.37 36.85; 3.26 6.12 35.86; 3.53 1.19 35.38; 5.73 1.94 35.84; 3.75 7.70 35.91; 1.33 2.33 36.28; 1.54 4.73 35.80; -0.66 4.14 35.37; 0.78 6.78 34.77; -2.38 8.22 34.49; -0.46 1.84 33.82; 1.85 1.27 33.68; 1.66 3.85 33.60; 0.72 7.18 33.21; -0.61 4.03 33.11; 4.06 4.98 33.01; -0.01 8.62 32.92; 3.51 2.41 32.57; -0.17 6.10 32.37; -2.28 7.17 32.46; 2.92 3.93 32.52; 2.14 7.34 32.41; 5.19 0.89 32.09; 0.78 0.41 31.87; -0.83 2.92 31.19; 2.37 4.34 31.05; 4.05 6.95 30.31; 1.76 6.39 30.18; 5.34 0.02 29.95; -0.54 3.38 29.67; 0.91 0.21 29.68; 2.96 1.19 29.60; 0.11 4.86 29.52; 0.04 7.56 29.14; 0.46 2.32 28.95; 2.53 3.33 28.99; 4.02 0.11 28.98; 4.79 3.50 28.78; -1.65 6.05 28.56; 2.75 5.52 28.39; -2.31 8.09 27.68; 4.41 0.53 27.47; 2.76 3.14 26.80; 5.05 2.59 26.60; -1.90 5.16 26.39; -2.69 8.52 26.17; 2.54 5.33 26.20; 0.47 6.32 26.13; 0.03 1.08 26.02; 0.08 3.76 25.60; 2.97 7.46 25.52; 0.91 8.44 25.45; -0.56 5.26 25.45; -1.36 8.62 25.22; 1.76 2.25 25.04; 4.05 1.70 24.85; 2.43 4.30 24.17; -0.90 5.69 23.93; 0.71 8.27 23.26; -1.57 7.74 23.05; 2.03 1.38 22.84; 2.83 4.74 22.66; 4.29 1.54 22.67; -0.35 2.52 22.65; 3.43 6.24 22.52; 3.40 8.91 22.08; 3.90 3.69 22.02; -0.75 4.65 21.92; 0.67 1.47 21.93; 1.51 4.81 21.68; 1.71 7.40 21.51; -0.59 6.84 21.28; 4.45 0.49 20.67; 0.96 1.94 20.41; -0.54 4.51 19.71; 1.69 3.95 19.50; 1.43 6.47 19.31; 4.03 0.91 19.16; -0.87 6.67 19.12; -2.93 7.71 19.12; 3.35 2.40 19.11; 3.55 5.17 18.68; -0.43 8.79 18.63; 0.89 0.86 18.43; 2.80 6.60 18.45; 5.36 1.08 18.23; 5.08 3.45 18.12; 0.65 2.99 17.75; 2.47 6.93 16.88; 2.40 5.25 6.00; 0.73 5.25 8.27; 2.41 5.24 10.67; 0.74 5.24 13.05; 2.41 5.23 15.37; 0.72 3.02 6.00; -0.95 3.02 8.27; 0.72 3.00 10.68; -0.93 2.99 13.05; 0.75 3.05 15.71; 0.72 7.49 6.00; -0.95 7.48 8.27; 0.73 7.51 10.66; -0.94 7.49 13.03; 0.71 7.42 15.49; -0.95 5.25 6.00; 4.08 5.25 8.27; -0.95 5.25 10.67; 4.07 5.29 13.01; -0.95 5.30 15.29; 4.07 3.02 6.00; 2.40 3.02 8.27; 4.09 3.01 10.63; 2.39 3.02 13.03; 4.08 3.03 15.14; 2.40 0.78 6.00; 0.73 0.78 8.27; 2.40 0.78 10.68; 0.73 0.80 13.12; 2.44 0.75 15.33; -2.63 7.49 6.00; 2.40 7.48 8.27; -2.62 7.49 10.66; 2.41 7.49 13.10; -2.60 7.51 15.43; 5.75 0.78 6.00; 4.08 0.78 8.27; 5.76 0.78 10.69; 4.10 0.73 13.05; 5.72 0.84 15.46"}, "run_times": ["structure search with the learned potential PET-MAD and D3 (136 atoms): 339 s on 16 vCPUs (Intel Xeon).", "r²SCAN+rVV10 relaxation of the stack in our DFT code (136 atoms): 593 s on 16 vCPUs (AMD EPYC).", "r²SCAN+rVV10 gating of the stack with frozen ions in our DFT code (136 atoms): 807 s on 16 vCPUs (AMD EPYC).", "r²SCAN+rVV10 gating of the stack with relaxed ions in our DFT code (136 atoms): 1,572 s on 32 vCPUs (AMD EPYC).", "r²SCAN+rVV10 dielectric response of the bulk crystal in our DFT code (32 atoms): 361 s on 16 vCPUs (AMD EPYC)."]}